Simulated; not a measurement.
{"formula": "Ca3Sn2S7", "space_group": "P6_3", "property": "spin–orbit splittings at the band edges", "method": {"name": "r²SCAN with spin–orbit coupling", "program": "dft", "known_error": "In our tests on 11 semiconductors with no atom heavier than tellurium, r²SCAN's split-off energies were typically 5% under the measured ones (in Carrier and Wei, arXiv:cond-mat/0403409), while its gaps are usually too narrow, and its spin splittings have had only one test against measurement (Sakano et al., arXiv:1205.3005)."}, "notes": ["The bands, and so the gap, were made self-consistent with spin–orbit coupling, with no atom moved.", "The remaining notes are on the crystal's structure and ground state.", "The gap in r²SCAN+rVV10 is typically 20 to 30% too narrow, by our tests."], "values": {"r²SCAN_gap_without_the_coupling_eV": 1.84, "r²SCAN_gap_with_the_coupling_eV": 1.85, "valence_top_at": "K", "conduction_bottom_at": "K", "valence_spin_splitting_meV": 0, "conduction_spin_splitting_meV": 0}, "structure": {"cell": {"a": 10.52, "c": 6.448}, "sites": [["Ca", "6c", 0.1237, 0.4113, 0], ["Sn", "2a", 0, 0, 0.0167], ["Sn", "2b", "1/3", "2/3", 0.5844], ["S", "2b", "1/3", "2/3", 0.2179], ["S", "6c", 0.057, 0.8449, 0.2652], ["S", "6c", 0.1099, 0.6243, 0.7484]], "relaxed_in": "r²SCAN+rVV10", "starting_structure": "a calculated one from the Open Quantum Materials Database"}, "ground_state": {"method": "r²SCAN+rVV10", "program": "dft", "energy_above_hull_meV_per_atom": 58, "magnetic_order": "none"}, "notes_on_the_results": {"notes": ["Without the coupling, neither edge is a threefold level that lies clear of the other bands, so no split-off energy is given.", "Spins at the valence edge: the band's two branches lie within 1 meV of each other. The edge is a valley away from the k-points at which time reversal makes them meet, so it has no linear coefficient.", "Spins at the conduction edge: the band's two branches lie within 1 meV of each other. The edge is a valley away from the k-points at which time reversal makes them meet, so it has no linear coefficient."]}, "run_times": {"this_property": ["r²SCAN single point (24 atoms, 36 k-points): 31 s on 4 vCPUs (AMD EPYC).", "r²SCAN single point (24 atoms, 96 k-points): 12 s on 16 vCPUs (AMD EPYC).", "r²SCAN single point with band energies, 2 runs (24 atoms, 36 k-points): 14 s (bands at 17 k-points) and 25 s (bands at 36 k-points) on 16 vCPUs (AMD EPYC).", "r²SCAN+SOC single point with band energies (24 atoms, 36 k-points, with a search for the band edges over many further k-points): 1.8 min on 16 vCPUs (AMD EPYC).", "Together these used 44 vCPU-minutes."]}}